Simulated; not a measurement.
{"material": "amorphous SiO₂/largely crystalline HfO₂ with an oxide layer of 50% Pm and 50% Zr, at 3.6×10¹⁴ cations/cm²", "family": "thinner and thicker dipole layers between amorphous silica and largely crystalline hafnia", "design": {"dopant": "Pm", "codopant": "Zr", "share": 50, "cations": 4}, "added_cations_1e14_per_cm2": {"Pm": 1.81, "Zr": 1.81}, "method": "Learned potentials made this structure. NEP89 quenched the two films, and PET-MAD relaxed them, and then, with every mass set to 25 u, melted the middle of the stack at 5000 K, held it at 3200 K for 4.5 ps, cooled it to 1400 K in 9 ps and then to 100 K, and relaxed it. r²SCAN in our DFT code at 500 eV (PAW, Γ point, dipole correction) then relaxed it for up to 12 steps, towards 0.12 eV/Å. Atoms tagged 0 stayed where the potentials put them, and those tagged 2 moved as one body. The undoped stacks' and crystalline oxides' values were calculated beforehand in our DFT code, with the same PAW files. A threshold shift is the vacuum step of a blank, which is the same stack with a layer of HfO₂, less this stack's. The learned potential is poor for open 4f shells, so it melted La in place of Pm, and only the DFT relaxation tells the two apart. There Pm is trivalent, with its 4f electrons held in the core, so their levels are left out of the gap. The blank's layer has as many cations as this one. What HSE06 adds to the blank is taken from a blank with eight. No cell was tested for whether bonds still join the silica to the hafnia.", "check_against_measurements": "At this dose the method failed its check. With La, Al and Y, mean shifts from the blank were 0.165 V off, where predicting no shift gives 0.166, though the three came out in the measured order. From the stack with no layer, which wasn't the check's zero, they were 0.05 V off. The measured values were interpolated or scaled from other doses, and the other elements and quantities are unchecked at this one. No measured shift was compared for Pm. No measured shift was compared for Zr.", "limits": "There is no silicon channel, gate metal or fixed charge, and the layer was put at the interface by hand. The potentials have no explicit long-range electrostatics. PET-MAD's energies favour large dipoles more than r²SCAN's do, so it probably exaggerates differences between layers. The slab's free faces can set its gap. The melt's height is fixed by an assumed volume for each oxide, which the added thickness mostly repeats.", "note": "This is one small glass. Its step scatters from glass to glass by 0.6 to 1.2 V, depending on the layer, so only the mean of many is a prediction. A state's shares are as our DFT code divides it among the atoms, and another division would give other shares.", "caution": "Some of these results are doubtful; see the notes after them.", "zero_of_the_shifts": "The blank only adds HfO₂ to HfO₂, which should shift nothing, yet its vacuum step lies 0.21 ± 0.05 V from that of the stack with no layer, for an unknown cause. So the zero of these shifts is unsure by about that much, and those from the blank were mostly more negative than the measured ones.", "threshold_shift_of_all_cells_V": {"mean": -0.258, "standard_error": 0.069, "cells": 127, "mean_from_the_stack_with_no_layer": -0.045}, "r2SCAN": {"vacuum_step_hafnia_less_silica_eV": -1.594, "slab_gap_eV": 4.222, "highest_filled_state_shares": {"O": 0.93, "Si": 0.0, "Hf": 0.05, "Pm": 0.02, "Zr": 0.0}, "lowest_empty_state_shares": {"O": 0.4, "Si": 0.0, "Hf": 0.58, "Pm": 0.01, "Zr": 0.01}, "threshold_shift_V": -0.249, "largest_force_left_eV_per_angstrom": 0.104, "dopants": {"Pm": {"effective_coordination_number": 4.53, "oxygen_bond_angstrom": 2.328, "share_of_its_oxygens_on_Si": 0.27, "share_of_its_oxygens_on_Hf": 0.73}, "Zr": {"effective_coordination_number": 5.11, "oxygen_bond_angstrom": 2.071, "share_of_its_oxygens_on_Si": 0.2, "share_of_its_oxygens_on_Hf": 0.8}}, "Si_O_Si_bridges": 44, "oxygens_on_one_Si": 8, "O_O_bonds": 0}, "structure_from_the_learned_potentials": {"cell_angstrom": [10.5, 10.5, 28.0], "elements": "O Si O Si O O O Si Si Si Si O O O O O O O Si O O O O O O O O Si Si O O O Si Si Si Si O O O O O Si O Si Si O O Si O O O Si Si Si O O Si O O O O O O O O O O Si Si O O Si O O O Hf Hf O O O O Hf Hf O O Hf O O O Hf Hf O Hf O O O O O O Hf Hf Hf O Hf Hf O O O O O O O O O Hf Hf Hf O O O O Hf Hf O O O Hf O O Hf O Hf Hf O Hf O O O O Hf O O O O O O O O Pm Zr O O Zr Pm O", "tags": "00011100100010000111001100100010110000110000111000011111110011111011111012211122112222122111112111222211121111111112222122222211112121212212222211111111111", "positions_angstrom": [[5.39, 8.342, 5.797], [2.246, 3.444, 5.881], [2.34, 6.485, 7.865], [2.356, 8.939, 11.538], [9.069, 5.226, 10.675], [7.518, 0.076, 10.306], [1.194, 2.421, 5.164], [0.856, 8.887, 6.38], [7.614, 4.852, 10.083], [4.861, 2.137, 6.496], [2.404, 6.354, 6.236], [0.125, 1.775, 7.489], [9.74, 9.368, 10.251], [1.341, 10.381, 5.942], [5.27, 7.155, 8.113], [6.27, 3.005, 6.508], [5.158, 4.375, 8.356], [3.253, 4.043, 10.003], [1.865, 1.329, 11.081], [5.444, 6.758, 12.715], [3.773, 2.955, 5.589], [7.704, 4.504, 8.392], [2.129, 6.962, 15.056], [3.15, 4.988, 12.658], [3.962, 6.274, 5.868], [1.108, 8.76, 7.977], [2.352, 8.063, 10.158], [6.443, 4.4, 7.36], [5.823, 9.786, 6.411], [7.312, 9.922, 5.822], [8.895, 10.362, 12.635], [1.628, 7.661, 5.641], [6.303, 5.773, 15.569], [6.071, 2.588, 11.648], [0.986, 2.712, 8.469], [5.941, 8.342, 8.969], [6.418, 5.698, 6.368], [5.719, 9.681, 8.04], [2.756, 10.489, 11.202], [0.828, 9.003, 12.182], [4.353, 1.982, 8.047], [0.433, 1.247, 5.985], [5.031, 0.62, 5.938], [8.786, 10.09, 6.375], [10.198, 10.02, 11.663], [5.278, 8.297, 10.421], [3.248, 8.28, 12.649], [1.553, 7.498, 8.879], [9.752, 8.802, 6.112], [9.444, 0.815, 5.523], [1.853, 4.984, 5.546], [2.532, 4.12, 11.478], [0.054, 5.169, 10.106], [6.167, 7.422, 11.502], [0.348, 0.99, 11.547], [2.387, 2.569, 11.966], [7.386, 10.274, 11.894], [5.435, 3.253, 12.932], [0.121, 3.906, 9.116], [8.699, 10.322, 7.99], [7.577, 8.237, 9.096], [6.754, 6.164, 10.576], [7.218, 3.502, 10.918], [0.321, 6.597, 9.411], [1.751, 1.782, 9.537], [2.088, 3.343, 7.48], [1.078, 4.86, 11.315], [8.41, 9.601, 9.363], [4.405, 3.174, 9.191], [5.08, 2.311, 10.398], [6.522, 1.077, 12.366], [5.295, 6.881, 6.511], [4.844, 5.959, 15.044], [7.843, 0.484, 22.832], [7.515, 9.234, 21.019], [4.691, 5.805, 18.772], [7.398, 0.469, 17.515], [9.581, 8.34, 14.246], [10.284, 0.489, 22.781], [4.986, 9.241, 20.823], [3.609, 0.64, 18.491], [2.236, 3.987, 17.653], [1.152, 3.984, 21.308], [2.592, 3.983, 22.834], [5.033, 7.489, 22.781], [8.988, 5.734, 22.408], [0.671, 3.997, 19.177], [7.843, 3.984, 22.836], [2.265, 2.234, 21.02], [10.315, 1.98, 18.721], [7.353, 3.924, 17.444], [3.654, 7.539, 18.794], [3.652, 6.598, 13.614], [6.204, 3.998, 19.128], [2.593, 0.483, 22.834], [8.73, 2.558, 17.643], [7.049, 8.703, 12.127], [8.641, 9.263, 16.967], [7.515, 2.236, 21.021], [3.737, 5.734, 22.409], [3.738, 9.233, 22.408], [6.402, 3.986, 21.309], [8.631, 5.5, 17.603], [10.239, 5.941, 18.708], [10.183, 9.169, 18.562], [2.265, 9.234, 21.019], [0.559, 0.139, 15.88], [7.678, 0.677, 15.474], [6.161, 7.42, 19.196], [3.579, 3.981, 19.17], [8.918, 7.617, 18.989], [6.169, 2.165, 17.184], [0.866, 5.464, 17.074], [0.269, 7.955, 16.89], [4.753, 2.278, 18.682], [1.151, 0.484, 21.308], [8.989, 2.235, 22.409], [10.284, 3.99, 22.778], [10.238, 2.241, 20.824], [1.036, 7.494, 19.162], [7.843, 7.484, 22.833], [1.152, 7.484, 21.306], [8.988, 9.234, 22.408], [2.592, 7.483, 22.832], [10.236, 9.244, 20.822], [10.236, 5.743, 20.822], [4.579, 9.345, 18.653], [3.023, 9.228, 17.051], [0.936, 0.307, 19.113], [2.243, 7.37, 17.092], [2.265, 5.733, 21.019], [2.448, 0.7, 16.604], [6.402, 7.484, 21.308], [6.087, 0.551, 19.189], [6.402, 0.484, 21.307], [6.081, 5.82, 17.252], [7.515, 5.734, 21.022], [10.284, 7.489, 22.779], [6.111, 9.271, 17.332], [3.738, 2.233, 22.41], [4.987, 2.24, 20.825], [5.033, 3.988, 22.78], [5.033, 0.486, 22.78], [4.986, 5.743, 20.824], [3.635, 2.698, 16.904], [7.458, 6.905, 15.519], [3.543, 0.806, 15.048], [1.139, 2.3, 17.245], [10.27, 6.542, 15.015], [7.431, 7.566, 17.58], [3.365, 5.632, 17.233], [8.954, 0.36, 18.822], [9.365, 10.03, 15.135], [5.384, 2.033, 14.815], [6.899, 4.248, 15.466]]}, "structure_after_r2SCAN": {"cell_angstrom": [10.5, 10.5, 28.0], "elements": "O Si O Si O O O Si Si Si Si O O O O O O O Si O O O O O O O O Si Si O O O Si Si Si Si O O O O O Si O Si Si O O Si O O O Si Si Si O O Si O O O O O O O O O O Si Si O O Si O O O Hf Hf O O O O Hf Hf O O Hf O O O Hf Hf O Hf O O O O O O Hf Hf Hf O Hf Hf O O O O O O O O O Hf Hf Hf O O O O Hf Hf O O O Hf O O Hf O Hf Hf O Hf O O O O Hf O O O O O O O O Pm Zr O O Zr Pm O", "tags": "00011100100010000111001100100010110000110000111000011111110011111011111012211122112222122111112111222211121111111112222122222211112121212212222211111111111", "positions_angstrom": [[5.39, 8.342, 5.797], [2.246, 3.444, 5.881], [2.34, 6.485, 7.865], [2.42, 8.874, 11.548], [9.07, 5.186, 10.665], [7.619, 0.059, 10.324], [1.194, 2.421, 5.164], [0.856, 8.887, 6.38], [7.613, 4.816, 10.081], [4.861, 2.137, 6.496], [2.404, 6.354, 6.236], [0.125, 1.775, 7.489], [9.779, 9.262, 10.219], [1.341, 10.381, 5.942], [5.27, 7.155, 8.113], [6.27, 3.005, 6.508], [5.158, 4.375, 8.356], [3.24, 3.998, 9.962], [1.877, 1.268, 11.044], [5.552, 6.723, 12.713], [3.773, 2.955, 5.589], [7.704, 4.504, 8.392], [2.259, 6.553, 15.031], [3.26, 4.924, 12.553], [3.962, 6.274, 5.868], [1.108, 8.76, 7.977], [2.391, 8.045, 10.139], [6.443, 4.4, 7.36], [5.823, 9.786, 6.411], [7.312, 9.922, 5.822], [8.986, 10.212, 12.642], [1.628, 7.661, 5.641], [6.448, 5.276, 15.474], [6.075, 2.535, 11.694], [0.986, 2.712, 8.469], [5.941, 8.342, 8.969], [6.418, 5.698, 6.368], [5.719, 9.681, 8.04], [2.792, 10.444, 11.215], [0.893, 8.943, 12.174], [4.353, 1.982, 8.047], [0.433, 1.247, 5.985], [5.031, 0.62, 5.938], [8.786, 10.09, 6.375], [10.258, 9.92, 11.621], [5.303, 8.287, 10.432], [3.287, 8.151, 12.647], [1.553, 7.498, 8.879], [9.752, 8.802, 6.112], [9.444, 0.815, 5.523], [1.853, 4.984, 5.546], [2.537, 4.065, 11.436], [0.062, 5.161, 10.113], [6.217, 7.386, 11.473], [0.357, 0.903, 11.474], [2.346, 2.526, 11.941], [7.481, 10.204, 11.896], [5.448, 3.048, 13.044], [0.121, 3.906, 9.116], [8.699, 10.322, 7.99], [7.578, 8.229, 9.077], [6.762, 6.142, 10.521], [7.199, 3.495, 10.967], [0.331, 6.592, 9.432], [1.762, 1.754, 9.51], [2.088, 3.343, 7.48], [1.094, 4.829, 11.309], [8.45, 9.563, 9.35], [4.426, 3.156, 9.192], [5.088, 2.305, 10.422], [6.61, 0.996, 12.376], [5.295, 6.881, 6.511], [5.029, 5.673, 14.948], [7.991, -0.086, 22.752], [7.663, 8.664, 20.938], [4.846, 5.258, 18.693], [7.534, -0.074, 17.417], [9.708, 7.927, 14.129], [10.432, -0.081, 22.701], [5.134, 8.671, 20.742], [3.749, 0.099, 18.419], [2.379, 3.456, 17.566], [1.3, 3.414, 21.227], [2.74, 3.413, 22.754], [5.181, 6.919, 22.7], [9.136, 5.164, 22.327], [0.823, 3.444, 19.093], [7.991, 3.414, 22.756], [2.413, 1.664, 20.94], [10.464, 1.433, 18.63], [7.474, 3.374, 17.35], [3.818, 7.005, 18.748], [3.783, 6.455, 13.597], [6.343, 3.449, 19.037], [2.741, -0.087, 22.753], [8.863, 2.023, 17.578], [7.126, 8.641, 12.09], [8.797, 8.745, 16.854], [7.663, 1.666, 20.94], [3.885, 5.164, 22.328], [3.886, 8.663, 22.327], [6.55, 3.416, 21.229], [8.752, 4.925, 17.597], [10.376, 5.375, 18.648], [10.32, 8.644, 18.484], [2.413, 8.664, 20.939], [0.759, -0.367, 15.744], [7.769, 0.202, 15.382], [6.328, 6.842, 19.118], [3.706, 3.431, 19.092], [9.081, 7.074, 18.889], [6.292, 1.623, 17.08], [0.994, 4.961, 16.994], [0.456, 7.5, 16.828], [4.884, 1.736, 18.595], [1.3, -0.086, 21.228], [9.137, 1.665, 22.329], [10.432, 3.42, 22.698], [10.386, 1.671, 20.743], [1.19, 6.921, 19.075], [7.991, 6.914, 22.753], [1.301, 6.914, 21.225], [9.136, 8.664, 22.328], [2.74, 6.913, 22.752], [10.385, 8.674, 20.742], [10.384, 5.173, 20.742], [4.74, 8.811, 18.569], [3.234, 8.696, 16.963], [1.077, -0.248, 19.04], [2.414, 6.862, 17.087], [2.413, 5.163, 20.939], [2.652, 0.175, 16.476], [6.55, 6.914, 21.228], [6.233, 0.0, 19.098], [6.55, -0.086, 21.227], [6.219, 5.29, 17.153], [7.663, 5.164, 20.941], [10.432, 6.919, 22.698], [6.271, 8.706, 17.254], [3.886, 1.663, 22.329], [5.135, 1.67, 20.745], [5.181, 3.418, 22.7], [5.182, -0.084, 22.7], [5.134, 5.173, 20.744], [3.78, 2.172, 16.83], [7.706, 6.315, 15.478], [3.822, 0.301, 14.979], [1.304, 1.747, 17.178], [10.473, 6.181, 15.048], [7.595, 7.019, 17.501], [3.516, 5.106, 17.158], [9.095, -0.18, 18.722], [9.52, 9.587, 15.017], [5.637, 1.556, 14.734], [6.954, 3.713, 15.387]]}, "notes_on_the_results": {"known_limit": "Where our DFT code holds a lanthanide's 4f shell in the core, it uses pslibrary's PAW files with an added f projector. That projector was set by agreement with VASP, so a repeat in VASP isn't wholly independent. "}, "run_times": ["melt and quench of 2 cells with the learned potential PET-MAD, 64 runs (155 atoms): 2,363 to 4,359 s each on 4 vCPUs (AMD EPYC, Intel Xeon).", "r²SCAN relaxation in our DFT code, 127 runs (155 atoms): 109 to 729 s each on 16 vCPUs (AMD EPYC, Intel Xeon).", "HSE06 single point in our DFT code, 4 runs (155 atoms): 402 to 594 s each on 16 vCPUs (AMD EPYC)."]}